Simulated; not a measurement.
{"formula": "ZnSi2P3", "space_group": "Imm2", "property": "electric field gradients and quadrupole couplings", "method": {"name": "r²SCAN", "program": "dft", "known_error": "In our tests on 74 crystals, 83 quadrupole couplings of various elements lay typically 10% from the measured ones, and within 25% four times in five, though small ones can be far off."}, "notes": ["The gradients are for atoms at rest. Vzz is the tensor's principal value of largest size. A coupling is the size of eQVzz/h, for the isotope's tabulated quadrupole moment Q (Stone, IAEA, INDC(NDS)-0833, 2021). A site's number counts its element's sites in the structure's order."], "caution": "Some of these results are doubtful; see the notes after them.", "values": {"sites": {"Zn": {"Vzz_1e21_V_per_m2": -1.44, "asymmetry": 0.3, "Vzz_axis": "along a", "isotope": "67Zn", "quadrupole_coupling_size_MHz": 4.26, "highest_NQR_line_MHz": 1.26}, "Si": {"Vzz_1e21_V_per_m2": 1.57, "asymmetry": 0.87}, "P1": {"Vzz_1e21_V_per_m2": -4.05, "asymmetry": 0.97}, "P2": {"Vzz_1e21_V_per_m2": -5.57, "asymmetry": 0.83}}}, "structure": {"cell": {"a": 4.094, "b": 11.063, "c": 4.955}, "sites": [["Zn", "2a", 0, 0, 0], ["Si", "4d", 0, 0.3309, 0.003], ["P", "2b", 0, 0.5, 0.2584], ["P", "4d", 0, 0.1721, 0.2902]], "relaxed_in": "r²SCAN", "starting_structure": "a calculated one from the Alexandria database"}, "ground_state": {"method": "r²SCAN", "program": "dft", "energy_above_hull_meV_per_atom": 106, "magnetic_order": "none"}, "notes_on_the_results": {"notes": ["At Si, P1 and P2, a coarser mesh of k-points may change the gradient by up to a quarter, or by 0.04 × 10²¹ V/m² where it is small.", "Where the asymmetry is near 1, Vzz's sign and axis say little."]}, "run_times": {"this_property": ["r²SCAN single point with electric field gradients, 2 runs (6 atoms): 11 s (3,840 k-points) and 12 s (2,000 k-points) on 16 vCPUs (AMD EPYC)."]}}